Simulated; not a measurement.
{"formula": "Bi2HgPdO6", "space_group": "R3", "property": "orbital make-up of the electronic states", "method": {"name": "r²SCAN, with Löwdin's projections of the states", "program": "our DFT code", "known_error": "In our tests on 61 crystals, our DFT code and VASP agreed within 0.05 eV on a centre and 1 point on a share nine times in ten, but another choice of orbitals often changes a share by 10 to 60% of itself, and typically moves a centre by 0.1 eV, or by 0.3 for an early metal's d and 0.7 for a metal's p."}, "notes": ["Our DFT code projects the states on free atoms' orbitals, made orthogonal by Löwdin's method, and our own script averages over energy, so counts and shares are approximate.", "A shell's centre is the mean energy of the middle 80% of its filled states, over all its element's atoms, and its marks are the means around their 10% and 90% points. Its count includes its share of the bonds, so a formally empty shell has one too.", "What a shell has below the lowest energy that is counted, as in the 2s bands of N, O and F, is left out, so its count can be short.", "Energies are from the valence-band top, and states are counted down to −12 eV, or −17 for Bi 6s and Hg 5d. A shell may have gaps between its marks, so its centre is a mean and needn't be a level. Weight in a distant band can pull a mark far out, and the centre too.", "The shares of the highest filled and the lowest empty state are means over any states that are degenerate with them. Those within 0.3 eV can differ, since a flatter band nearby can outweigh that state.", "The rest of the states lies in shells that aren't named, such as most elements' outer s, or in no orbital, as between the atoms. Most metals' empty p shells aren't projected on, so their neighbours' counts and shares take in part of that weight.", "These states are calculated without spin–orbit coupling, which would split Bi 6p and Hg 5d."], "caution": "The crystal's structure or ground state is in some doubt; see the notes after the results.", "values": {"filled_shells": {"Bi 6s": {"electrons_per_atom": 1.8, "centre_eV": -8.76, "lower_mark_eV": -10.3, "upper_mark_eV": -1.4}, "Bi 6p": {"electrons_per_atom": 1.4, "centre_eV": -3.84, "lower_mark_eV": -6.4, "upper_mark_eV": -1.4}, "Hg 5d": {"electrons_per_atom": 9.8, "centre_eV": -5.89, "lower_mark_eV": -6.9, "upper_mark_eV": -3.2}, "Pd 4d": {"electrons_per_atom": 7.9, "centre_eV": -3.89, "lower_mark_eV": -6.4, "upper_mark_eV": -1.0}, "O 2p": {"electrons_per_atom": 5.0, "centre_eV": -3.15, "lower_mark_eV": -6.5, "upper_mark_eV": -0.8}}, "shares_within_0.3_eV_of_the_valence_band_top_percent": {"O 2p": 66, "Pd 4d": 15, "Bi 6s": 10, "Bi 6p": 4, "Hg 5d": 2, "the rest": 3}, "shares_within_0.3_eV_of_the_conduction_band_bottom_percent": {"O 2p": 38, "Pd 4d": 34, "Bi 6p": 8, "Bi 6s": 1, "Hg 5d": 1, "the rest": 18}, "shares_of_the_highest_filled_state_percent": {"O 2p": 65, "Pd 4d": 16, "Bi 6s": 10, "Bi 6p": 4, "Hg 5d": 2, "the rest": 3}, "shares_of_the_lowest_empty_state_percent": {"O 2p": 37, "Pd 4d": 34, "Bi 6p": 8, "Bi 6s": 1, "the rest": 19}}, "structure": {"cell": {"a": 5.872, "c": 14.236}, "sites": [["Bi", "3a", 0, 0, 0], ["Bi", "3a", 0, 0, 0.4842], ["Hg", "3a", 0, 0, 0.2327], ["Pd", "3a", 0, 0, 0.6989], ["O", "9b", -0.0016, 0.4023, 0.4361], ["O", "9b", 0.0887, 0.6902, 0.274]], "relaxed_in": "r²SCAN", "starting_structure": "a calculated one from the Alexandria database"}, "ground_state": {"method": "r²SCAN", "program": "our DFT code", "energy_above_hull_meV_per_atom": 83, "magnetic_order": "none"}, "notes_on_the_results": {"notes": ["The remaining notes are on the crystal's structure and ground state.", "In our tests on compounds of Rh, Ir, Pd, Pt or Au with oxygen or a halogen, so narrow a gap in r²SCAN was typically 45 to 65% narrower than HSE06's, which may itself be too wide."]}, "run_times": {"this_property": ["Our DFT code, r²SCAN single point with density of states (10 atoms, 6×6×6 k-mesh, 12×12×12 k-mesh for the density of states): 37 s on 16 vCPUs (Intel Xeon)."]}}